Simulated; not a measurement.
{"material": "amorphous SiO₂/largely crystalline HfO₂ with an oxide layer of 50% Ge and 50% Ho", "family": "dipole layers between amorphous silica and largely crystalline hafnia", "design": {"dopant": "Ho", "codopant": "Ge", "share": 50}, "added_cations_1e14_per_cm2": {"Ge": 3.63, "Ho": 3.63}, "method": "Learned potentials made this structure. NEP89 quenched the two films, and PET-MAD relaxed them, and then, with every mass set to 25 u, melted the middle of the stack at 5000 K, held it at 3200 K for 4.5 ps, cooled it to 1400 K in 9 ps and then to 100 K, and relaxed it. r²SCAN in our DFT code at 500 eV (PAW, Γ point, dipole correction) then relaxed it for up to 12 steps, towards 0.12 eV/Å. Atoms tagged 0 stayed where the potentials put them, and those tagged 2 moved as one body. The undoped stacks' and crystalline oxides' values were calculated beforehand in our DFT code, with the same PAW files. A threshold shift is the vacuum step of a blank, which is the same stack with a layer of HfO₂, less this stack's. The learned potential is poor for open 4f shells, so it melted Y in place of Ho, and only the DFT relaxation tells the two apart. There Ho is trivalent, with its 4f electrons held in the core, so their levels are left out of the gap.", "check_against_measurements": "This method missed its check: for six elements, differences between mean shifts were 0.32 V off, where 0.25 was allowed and predicting no change gives 0.44. That supports a large change's direction, and not its size. The other quantities are unchecked. No measured shift was compared for Ge. No measured shift was compared for Ho.", "limits": "There is no silicon channel, gate metal or fixed charge, and the layer was put at the interface by hand. The potentials have no explicit long-range electrostatics. PET-MAD's energies favour large dipoles more than r²SCAN's do, so it probably exaggerates differences between layers. The slab's free faces can set its gap. The melt's height is fixed by an assumed volume for each oxide, which the added thickness mostly repeats.", "note": "This is one small glass. Its step scatters from glass to glass by 0.6 to 1.2 V, depending on the layer, so only the mean of many is a prediction. A state's shares are as our DFT code divides it among the atoms, and another division would give other shares.", "caution": "Some of these results are doubtful; see the notes after them.", "zero_of_the_shifts": "The blank only adds HfO₂ to HfO₂, which should shift nothing, yet its vacuum step lies 0.26 ± 0.05 V from that of the stack with no layer, for an unknown cause. So the zero of these shifts is unsure by about that much, and those from the blank were mostly more negative than the measured ones. This layer's mean shift is negative from the blank and positive from the stack with no layer, so the calculation doesn't show which way it moves a threshold.", "threshold_shift_of_all_cells_V": {"mean": -0.225, "standard_error": 0.069, "cells": 126, "mean_from_the_stack_with_no_layer": 0.033}, "r2SCAN": {"vacuum_step_hafnia_less_silica_eV": -2.226, "slab_gap_eV": 3.834, "highest_filled_state_shares": {"Si": 0.04, "O": 0.95, "Hf": 0.0, "Ho": 0.01, "Ge": 0.0}, "lowest_empty_state_shares": {"Si": 0.0, "O": 0.4, "Hf": 0.6, "Ho": 0.0, "Ge": 0.01}, "threshold_shift_V": 0.448, "largest_force_left_eV_per_angstrom": 0.108, "dopants": {"Ge": {"effective_coordination_number": 4.06, "oxygen_bond_angstrom": 1.774, "share_of_its_oxygens_on_Si": 0.33, "share_of_its_oxygens_on_Hf": 0.47}, "Ho": {"effective_coordination_number": 5.71, "oxygen_bond_angstrom": 2.272, "share_of_its_oxygens_on_Si": 0.52, "share_of_its_oxygens_on_Hf": 0.52}}, "Si_O_Si_bridges": 40, "oxygens_on_one_Si": 16, "O_O_bonds": 0}, "structure_from_the_learned_potentials": {"cell_angstrom": [10.5, 10.5, 29.0], "elements": "Si O O Si O O O O O O O O O O Si O O O O Si O Si O Si O O O Si O O Si O Si Si O O O O O Si O O Si Si Si Si Si O O O O O O Si Si O O O Si Si Si Si O O O O O O Si Si O O O O O Hf O O Hf Hf O O O Hf Hf O Hf O Hf O O Hf O O O O O O O O O O Hf Hf O Hf O Hf Hf Hf O O Hf O O O O O O O O Hf O O O O O O Hf O O Hf O Hf Hf O Hf O Hf Hf Hf O O O O O O O O Ho O Ho Ge O Ge Ho Ho O O O Ge O Ge O O O", "tags": "0110000011001011011111110101001001100110111010111110011011000011000001101222211212122212221112222212212111211111211122111211212112221111222121221111111111111111111111", "positions_angstrom": [[5.218, 5.362, 7.921], [0.263, 7.156, 12.296], [8.141, 3.709, 9.302], [4.324, 3.213, 6.032], [1.137, 1.319, 5.848], [6.629, 0.207, 6.05], [0.399, 10.289, 8.002], [4.559, 6.758, 7.362], [2.71, 4.097, 9.705], [3.734, 0.303, 10.34], [2.836, 3.386, 5.39], [2.194, 7.564, 6.578], [0.919, 8.415, 9.908], [7.838, 1.337, 8.167], [1.613, 2.96, 9.317], [9.851, 5.666, 10.239], [4.456, 1.588, 6.161], [8.984, 9.304, 9.587], [4.894, 9.037, 12.825], [5.646, 3.095, 11.802], [3.994, 5.982, 11.297], [4.434, 9.797, 9.33], [5.434, 8.866, 10.139], [6.035, 0.456, 16.298], [0.028, 6.51, 5.429], [9.831, 9.848, 11.979], [10.154, 7.907, 7.583], [2.572, 0.691, 11.362], [5.563, 3.87, 5.156], [4.366, 4.037, 7.454], [1.373, 1.148, 16.512], [4.326, 9.26, 6.209], [7.028, 4.199, 5.858], [9.499, 4.577, 9.031], [3.1, 1.19, 12.774], [3.38, 8.829, 8.574], [7.637, 2.713, 6.066], [6.284, 4.594, 11.761], [1.973, 9.717, 12.017], [1.472, 2.885, 6.126], [1.618, 5.0, 11.793], [5.639, 5.581, 9.443], [5.619, 5.874, 11.038], [0.607, 7.782, 6.259], [0.107, 5.613, 11.717], [0.201, 0.11, 6.38], [8.6, 10.152, 10.947], [3.963, 3.475, 11.863], [9.662, 2.156, 14.262], [5.78, 2.376, 13.204], [6.394, 7.137, 11.642], [1.792, 2.91, 7.718], [9.182, 0.542, 6.069], [3.064, 4.664, 11.177], [7.643, 2.171, 9.595], [9.522, 5.233, 7.479], [6.202, 2.359, 10.407], [1.689, 1.716, 10.412], [10.381, 8.952, 8.815], [7.81, 1.194, 6.566], [5.103, 0.162, 6.602], [3.623, 8.076, 7.148], [0.092, 3.446, 9.39], [8.522, 1.236, 10.607], [5.194, 0.178, 8.21], [0.514, 9.245, 5.545], [6.644, 5.122, 7.153], [0.252, 3.848, 5.653], [9.777, 5.136, 5.892], [5.945, 8.715, 11.681], [5.874, 7.754, 19.036], [8.309, 4.967, 5.17], [0.44, 1.788, 19.706], [5.482, 8.547, 22.02], [5.484, 5.828, 21.835], [1.986, 7.082, 23.417], [1.985, 5.828, 21.835], [5.102, 5.092, 17.923], [10.47, 3.309, 18.572], [5.48, 1.827, 23.408], [3.609, 7.13, 19.915], [3.731, 0.534, 23.773], [3.9, 9.794, 20.053], [7.232, 9.664, 22.305], [0.233, 4.419, 22.323], [1.98, 3.302, 22.026], [2.36, 5.13, 16.157], [7.229, 2.974, 23.843], [8.979, 1.827, 23.411], [8.982, 3.305, 22.03], [2.174, 9.31, 18.246], [3.659, 3.166, 18.471], [7.226, 5.012, 20.008], [7.232, 8.228, 23.839], [1.976, 0.578, 21.822], [8.986, 5.833, 21.841], [8.979, 0.58, 21.822], [1.984, 8.549, 22.019], [8.637, 2.458, 18.843], [0.23, 2.973, 23.844], [5.481, 0.576, 21.821], [2.331, 1.43, 17.839], [3.732, 4.417, 22.315], [1.983, 0.365, 19.636], [1.838, 4.38, 18.154], [5.403, 5.982, 19.789], [3.734, 8.23, 23.838], [1.98, 5.955, 19.574], [7.384, 8.646, 17.679], [1.002, 8.236, 16.897], [8.314, 7.78, 19.218], [4.123, 5.703, 15.292], [5.483, 7.08, 23.418], [5.268, 7.878, 16.668], [2.686, 6.835, 17.586], [3.526, 1.769, 19.952], [7.229, 0.532, 23.778], [3.736, 5.785, 23.79], [7.087, 5.716, 16.45], [0.18, 2.294, 16.797], [0.2, 9.873, 20.199], [3.733, 9.665, 22.301], [3.75, 4.564, 20.1], [4.759, 0.612, 15.35], [7.233, 5.785, 23.795], [7.168, 9.865, 15.846], [8.983, 8.551, 22.027], [5.58, 2.501, 18.732], [9.098, 0.574, 19.68], [5.483, 3.301, 22.024], [0.24, 5.786, 23.798], [1.979, 1.827, 23.41], [2.203, 1.138, 15.165], [5.375, 0.738, 19.723], [3.99, 8.377, 18.344], [0.419, 7.058, 19.135], [0.234, 9.667, 22.303], [0.228, 0.532, 23.779], [8.985, 7.084, 23.424], [9.155, 6.185, 19.757], [7.232, 4.419, 22.32], [9.153, 5.032, 17.99], [3.73, 2.974, 23.839], [0.237, 8.23, 23.837], [0.405, 10.294, 16.53], [7.286, 9.638, 11.71], [9.064, 4.554, 15.377], [2.11, 8.458, 15.374], [6.934, 1.837, 16.446], [8.948, 0.85, 15.832], [5.547, 10.275, 17.82], [7.134, 3.699, 17.745], [0.593, 8.711, 11.597], [0.231, 4.651, 20.196], [9.216, 5.974, 16.383], [3.328, 9.78, 14.11], [3.881, 2.51, 14.333], [7.19, 10.384, 20.192], [8.991, 7.722, 16.589], [9.789, 4.684, 12.751], [5.382, 6.149, 16.404], [8.608, 10.23, 17.956], [10.2, 3.786, 14.225], [0.521, 6.235, 16.278], [1.41, 4.138, 14.685], [3.527, 3.428, 16.447]]}, "structure_after_r2SCAN": {"cell_angstrom": [10.5, 10.5, 29.0], "elements": "Si O O Si O O O O O O O O O O Si O O O O Si O Si O Si O O O Si O O Si O Si Si O O O O O Si O O Si Si Si Si Si O O O O O O Si Si O O O Si Si Si Si O O O O O O Si Si O O O O O Hf O O Hf Hf O O O Hf Hf O Hf O Hf O O Hf O O O O O O O O O O Hf Hf O Hf O Hf Hf Hf O O Hf O O O O O O O O Hf O O O O O O Hf O O Hf O Hf Hf O Hf O Hf Hf Hf O O O O O O O O Ho O Ho Ge O Ge Ho Ho O O O Ge O Ge O O O", "tags": "0110000011001011011111110101001001100110111010111110011011000011000001101222211212122212221112222212212111211111211122111211212112221111222121221111111111111111111111", "positions_angstrom": [[5.218, 5.362, 7.921], [0.239, 7.242, 12.278], [8.19, 3.732, 9.292], [4.324, 3.213, 6.032], [1.137, 1.319, 5.848], [6.629, 0.207, 6.05], [0.399, 10.289, 8.002], [4.559, 6.758, 7.362], [2.802, 4.122, 9.682], [3.704, 0.328, 10.241], [2.836, 3.386, 5.39], [2.194, 7.564, 6.578], [0.936, 8.449, 9.909], [7.838, 1.337, 8.167], [1.65, 3.034, 9.308], [9.834, 5.816, 10.156], [4.456, 1.588, 6.161], [8.998, 9.318, 9.603], [4.959, 9.041, 12.783], [5.701, 3.172, 11.754], [4.062, 6.079, 11.264], [4.439, 9.791, 9.307], [5.466, 8.898, 10.119], [6.118, 0.608, 15.97], [0.028, 6.51, 5.429], [9.856, 9.934, 11.976], [10.154, 7.907, 7.583], [2.58, 0.744, 11.271], [5.563, 3.87, 5.156], [4.366, 4.037, 7.454], [1.403, 1.282, 16.217], [4.326, 9.26, 6.209], [7.028, 4.199, 5.858], [9.515, 4.642, 9.026], [3.24, 1.241, 12.61], [3.38, 8.829, 8.574], [7.637, 2.713, 6.066], [6.349, 4.66, 11.732], [1.983, 9.805, 11.978], [1.472, 2.885, 6.126], [1.655, 5.178, 11.655], [5.67, 5.588, 9.428], [5.684, 5.934, 11.008], [0.607, 7.782, 6.259], [0.124, 5.737, 11.605], [0.201, 0.11, 6.38], [8.628, 10.212, 10.933], [4.008, 3.602, 11.872], [9.759, 2.19, 13.942], [5.848, 2.456, 13.149], [6.493, 7.186, 11.59], [1.792, 2.91, 7.718], [9.182, 0.542, 6.069], [3.116, 4.774, 11.129], [7.667, 2.207, 9.57], [9.522, 5.233, 7.479], [6.219, 2.418, 10.364], [1.676, 1.779, 10.383], [10.381, 8.952, 8.815], [7.81, 1.194, 6.566], [5.103, 0.162, 6.602], [3.623, 8.076, 7.148], [0.164, 3.592, 9.439], [8.551, 1.29, 10.59], [5.194, 0.178, 8.21], [0.514, 9.245, 5.545], [6.644, 5.122, 7.153], [0.252, 3.848, 5.653], [9.777, 5.136, 5.892], [6.012, 8.75, 11.642], [5.964, 7.924, 18.684], [8.309, 4.967, 5.17], [0.52, 1.994, 19.345], [5.572, 8.781, 21.656], [5.573, 6.062, 21.472], [2.075, 7.317, 23.054], [2.074, 6.063, 21.472], [5.222, 5.277, 17.553], [10.526, 3.499, 18.215], [5.57, 2.061, 23.045], [3.705, 7.314, 19.565], [3.82, 0.768, 23.41], [3.995, 9.992, 19.697], [7.321, 9.899, 21.942], [0.322, 4.654, 21.959], [2.069, 3.536, 21.663], [2.422, 5.311, 15.813], [7.318, 3.208, 23.479], [9.069, 2.061, 23.048], [9.071, 3.54, 21.667], [2.254, 9.471, 17.921], [3.736, 3.344, 18.135], [7.317, 5.215, 19.682], [7.321, 8.463, 23.476], [2.065, 0.813, 21.458], [9.076, 6.068, 21.478], [9.068, 0.814, 21.459], [2.074, 8.783, 21.655], [8.694, 2.656, 18.496], [0.319, 3.208, 23.481], [5.57, 0.81, 21.458], [2.396, 1.596, 17.508], [3.821, 4.651, 21.952], [2.07, 0.548, 19.283], [1.902, 4.547, 17.799], [5.502, 6.153, 19.416], [3.823, 8.465, 23.474], [2.068, 6.141, 19.202], [7.451, 8.811, 17.337], [1.014, 8.373, 16.623], [8.401, 7.982, 18.882], [4.182, 5.877, 14.936], [5.572, 7.315, 23.054], [5.342, 8.033, 16.323], [2.752, 6.979, 17.269], [3.621, 1.955, 19.606], [7.318, 0.767, 23.415], [3.825, 6.02, 23.427], [7.171, 5.843, 16.027], [0.212, 2.419, 16.481], [0.282, 10.08, 19.836], [3.822, 9.9, 21.938], [3.827, 4.762, 19.736], [4.781, 0.751, 15.125], [7.323, 6.02, 23.432], [7.232, 10.009, 15.496], [9.073, 8.786, 21.664], [5.669, 2.695, 18.362], [9.175, 0.779, 19.312], [5.572, 3.535, 21.66], [0.33, 6.021, 23.435], [2.068, 2.061, 23.046], [2.236, 1.25, 14.886], [5.468, 0.936, 19.36], [4.063, 8.543, 18.0], [0.503, 7.243, 18.737], [0.323, 9.902, 21.94], [0.317, 0.766, 23.415], [9.075, 7.318, 23.06], [9.229, 6.38, 19.399], [7.321, 4.654, 21.957], [9.189, 5.221, 17.673], [3.819, 3.209, 23.476], [0.326, 8.464, 23.474], [0.441, 10.427, 16.265], [7.317, 9.711, 11.701], [9.16, 4.55, 15.196], [2.146, 8.57, 15.122], [7.04, 1.97, 16.106], [9.013, 0.926, 15.488], [5.666, 10.437, 17.496], [7.221, 3.837, 17.316], [0.604, 8.789, 11.589], [0.318, 4.862, 19.838], [9.256, 6.098, 16.033], [3.4, 9.885, 13.941], [3.889, 2.621, 14.124], [7.279, 10.585, 19.847], [9.034, 7.855, 16.246], [9.812, 4.749, 12.577], [5.472, 6.31, 16.012], [8.665, 10.409, 17.611], [10.273, 3.818, 13.997], [0.56, 6.372, 15.932], [1.479, 4.197, 14.422], [3.611, 3.617, 16.134]]}, "notes_on_the_results": {"known_limit": "Where our DFT code holds a lanthanide's 4f shell in the core, it uses pslibrary's PAW files with an added f projector. That projector was set by agreement with VASP, so a repeat in VASP isn't wholly independent. "}, "run_times": ["melt and quench of 2 cells with the learned potential PET-MAD, 64 runs (166 atoms): 2,345 to 5,804 s each on 4 vCPUs (AMD EPYC, Intel Xeon).", "r²SCAN relaxation in our DFT code, 127 runs (166 atoms): 104 to 1,293 s each on 16 vCPUs (AMD EPYC, Intel Xeon).", "HSE06 single point in our DFT code, 4 runs (166 atoms): 643 to 992 s each on 16 vCPUs (AMD EPYC)."]}